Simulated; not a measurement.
{"formula": "SrPTe3", "space_group": "P2_1/c", "property": "point defect", "of": {"defect": "interstitial H"}, "method": {"name": "DD-RSH-CAM supercell at one k-point, with the atoms held where r²SCAN+rVV10 left them after a search in PBEsol, and corrected for its size", "program": "VASP 6.6.1, with our DFT code for the band gap and the permittivities, and pydefect 0.10.1 for the correction", "known_error": "Hydrogen's levels were 0.13 eV from measured ones on average in eight semiconductors."}, "notes": ["Charges from +1 to −3 were calculated, in a supercell of 60 atoms whose images lie 11.2 Å apart. There, at one mean-value k-point, away from Γ, VASP relaxed 17 defect structures with PBEsol, and then, with r²SCAN+rVV10, the best at each charge that the defect held. A relaxation stops, often at its first step in the second functional, once it is predicted to gain under 4 meV more in the first or 8 meV in the second, and that gain is counted. One that runs out of steps may have up to 50 meV left. The size correction (after Kumagai and Oba) uses a static permittivity of 11.3 to 13.6 by axis.", "Only its likeliest places were calculated, so a lower one may have been missed. Only the nearest neighbours are listed, so longer bonds may be left out.", "The remaining notes are on the crystal's structure and ground state.", "The gap in r²SCAN+rVV10 is typically 20 to 30% too narrow, by our tests."], "values": {"host_band_gap_eV": 1.94, "stable_charges": [1, -1], "transition_levels": [{"charges": "+1/-1", "above_valence_band_eV": 1.06, "below_conduction_band_eV": 0.89}]}, "structure": {"cell": {"a": 7.653, "b": 8.181, "c": 12.729, "beta": 124.59}, "sites": [["Sr", "4e", 0.2223, 0.1022, 0.2546], ["P", "4e", 0.1124, 0.6027, 0.0591], ["Te", "4e", 0.1226, 0.1913, 0.9482], ["Te", "4e", 0.2696, 0.715, 0.9503], ["Te", "4e", 0.3774, 0.0102, 0.7705]], "relaxed_in": "r²SCAN+rVV10", "starting_structure": "a calculated one from the Alexandria database"}, "ground_state": {"method": "r²SCAN+rVV10", "program": "our DFT code", "energy_above_hull_meV_per_atom": 32, "magnetic_order": "none"}, "notes_on_the_results": {"notes": ["VASP then ran DD-RSH-CAM on five of the defect's structures and on the perfect cell, with the atoms held. Those are the states that were stable in r²SCAN or might become so, and the hybrid hasn't tested any other charge. The valence-band top is the perfect cell's highest level, moved by r²SCAN's step from its k-point to the true top, and the gap of 1.9 eV is DD-RSH-CAM's by our DFT code. These values leave out spin–orbit coupling, which narrows the ground state's gap by 0.06 eV. DD-RSH-CAM's share of exact exchange falls from 100% at short range to 11% at long range, which is the inverse of the crystal's electronic permittivity, and is half way between at 0.4 Å.", "As the Fermi level rises through the gap, the defect's charge goes from +1 to −1. (+1/−1) lies 1.06 eV above the valence-band top and 0.89 eV below the conduction-band bottom. It takes more than one electron at once (negative U), and there the charge 0 lies 0.41 eV higher.", "Counting from the valence-band top, the study from r²SCAN+rVV10's energies, in HSE06's gap of 1.9 eV, has (+1/−1) at 0.97 eV. That puts (+1/−1) 0.88 eV below HSE06's conduction-band bottom.", "At a charge of +1, it has 1 Te at 1.80 Å. At a charge of −1, it has 1 P at 1.42 Å, and one P atom has moved 0.7 Å towards it."]}, "run_times": {"this_property": ["Our DFT code, r²SCAN DFPT permittivity and Born charges with their ground state (20 atoms, 24 k-points, further k-points of its own for the field's response): 3.8 min on 16 vCPUs (Intel Xeon).", "Our DFT code, RPA@r²SCAN dielectric matrix at one q-point with its ground state (20 atoms, 1 k-point, 2,737 empty bands, 100 eV screening cutoff): 3.5 min on 16 vCPUs (Intel Xeon).", "Our DFT code, DD-RSH-CAM single point (20 atoms, 24 k-points): 3.5 min on 32 vCPUs (Intel Xeon).", "Our DFT code, DD-RSH-CAM's screened stand-in single point with band energies (20 atoms, 24 k-points, bands at 6 k-points): 8.0 min on 32 vCPUs (Intel Xeon).", "Our DFT code, r²SCAN single point (20 atoms, 18 k-points): 14 s on 4 vCPUs (Intel Xeon).", "Our DFT code, r²SCAN single point (20 atoms, 60 k-points): 16 s on 16 vCPUs (AMD EPYC).", "Our DFT code, r²SCAN single point with band energies, 4 runs (20 atoms): from 18 s (36 k-points, bands at 4 k-points) to 29 s (18 k-points, bands at 70 k-points) on 16 vCPUs, summing to 96 s.", "Our DFT code, r²SCAN single point with band energies (20 atoms, 18 k-points, bands at 8 k-points): 21 s on 4 vCPUs (Intel Xeon).", "Our DFT code, HSE06 single point with band energies (20 atoms, 24 k-points, bands at 6 k-points): 9.5 min on 32 vCPUs (Intel Xeon).", "Our DFT code, r²SCAN DFPT Γ-point phonons, permittivity and Born charges with their ground state (20 atoms, 24 k-points, further k-points of its own for the field's response): 1.8 min on 16 vCPUs (AMD EPYC).", "pydefect, finite-size charge corrections, 23 runs: 1 to 3 s each on 4 vCPUs, summing to 53 s.", "Its runs, timed or not, include those on the perfect crystal, and the semilocal search for the defect's structures."]}}